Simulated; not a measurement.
{"series": "A surface atom desorbs with its end groups (the surface: Si(100)-(2×1), with one H on each dimer atom; the site: 1; the atom's end groups: X₂; the atom's bonds to the solid: 2; the earlier steps: 1 × HX; what leaves with it: X₂)", "what_changes": "the halogen X", "about": "These values are gathered from the members' own records, and the series may have further members that aren't given here. A pair of members is compared in the methods that have both. The methods disagree on it if two put it in opposite orders, each by more than any stated margin, and it's otherwise too close to tell if one is within that margin. Signs are counted likewise. A percentage is null where the mean size is within the margin. Agreement between methods doesn't show that they're right.", "quantities": [{"quantity": "the largest rise on the whole way from the reactants to the products, any desorption included, in eV", "methods_and_checks": ["Plane-wave PAW DFT on slabs in VASP 6.6.1, with no zero-point terms. A learned potential proposed the structures, r²SCAN+rVV10 converged them, and any other method is a single point on those. Against seven measured activation energies of eliminations from silanes, halodisilanes and germanes in the gas, r²SCAN+rVV10 with zero-point terms was off by 0.18 eV on average (8%), and missed our mark on the changes between like reactions (0.28 eV off, or about 100% of their mean size). On those molecules ωB97M-V (7%) and CCSD(T) (5%) met our marks. Taking SiF₂, SiCl₂, GeCl₂ or GeBr₂ out of a whole dimer on a perfect (100) terrace needed about twice the energy that their measured desorption temperatures imply (2.1 eV or 93% more, for an assumed prefactor of 10¹⁴ per second), which missed our mark, so a real face probably loses them by another route. These checks, and any counts of repeated searches, are from calculations in our DFT code, another code. The quickest 26 of 28 steps that were searched afresh in both codes had the same sort of outcome, though in one a search found only a part of the path. Their r²SCAN+rVV10 barriers and other energies differed by a mean 0.018 eV (under 2%), and by at most 0.05 eV but for two reaction energies (0.13 and 0.28 eV), whose searches probably found different products. The other 2 weren't compared. RPBE has no dispersion term, so can put a state that dispersion binds, as it does a large adsorbed molecule, far too high. The methods' agreement is therefore also counted without it. A value “on a cluster” is a hybrid's on the slab, corrected to the named method on a cluster that is cut from it, and so isn't independent of that hybrid's."], "members": [{"member": "Br", "note": "Its own record lists a doubt.", "r²SCAN+rVV10": 3.39, "HSE06-D3(BJ)": 3.76, "rev-vdW-DF2": 2.97, "RPBE": 2.0, "ωB97M-V on a cluster": 3.57}, {"member": "I", "note": "No saddle was found. Its own record lists a doubt.", "r²SCAN+rVV10": 3.14, "HSE06-D3(BJ)": 3.68, "rev-vdW-DF2": 2.8, "RPBE": 1.4, "ωB97M-V on a cluster": 3.5}], "agreement": {"margin": 0.03, "all methods but RPBE and ωB97M-V on a cluster": {"on_each_member's_sign": {"agree": 2, "disagree": 0}, "on_each_pair's_order": {"agree": 1, "disagree": 0}}, "all methods": {"on_each_member's_sign": {"agree": 2, "disagree": 0}, "on_each_pair's_order": {"agree": 1, "disagree": 0}}, "HSE06-D3(BJ) against r²SCAN+rVV10": {"on_each_member's_sign": {"agree": 2, "disagree": 0}, "on_each_pair's_order": {"agree": 1, "disagree": 0}, "mean_difference": 0.455, "mean_absolute_difference_as_percent_of_the_mean_size": 13.9, "mean_absolute_difference_in_changes_between_members_as_percent_of_their_mean_size": 68.0}, "rev-vdW-DF2 against r²SCAN+rVV10": {"on_each_member's_sign": {"agree": 2, "disagree": 0}, "on_each_pair's_order": {"agree": 1, "disagree": 0}, "mean_difference": -0.38, "mean_absolute_difference_as_percent_of_the_mean_size": 11.6, "mean_absolute_difference_in_changes_between_members_as_percent_of_their_mean_size": 32.0}, "RPBE against r²SCAN+rVV10": {"on_each_member's_sign": {"agree": 2, "disagree": 0}, "on_each_pair's_order": {"agree": 1, "disagree": 0}, "mean_difference": -1.57, "mean_absolute_difference_as_percent_of_the_mean_size": 47.9, "mean_absolute_difference_in_changes_between_members_as_percent_of_their_mean_size": 140.0}, "ωB97M-V on a cluster against r²SCAN+rVV10": {"on_each_member's_sign": {"agree": 2, "disagree": 0}, "on_each_pair's_order": {"agree": 1, "disagree": 0}, "mean_difference": 0.27, "mean_absolute_difference_as_percent_of_the_mean_size": 8.3, "mean_absolute_difference_in_changes_between_members_as_percent_of_their_mean_size": 72.0}}}, {"quantity": "the reaction energy, in eV", "methods_and_checks": ["Plane-wave PAW DFT on slabs in VASP 6.6.1, with no zero-point terms. A learned potential proposed the structures, r²SCAN+rVV10 converged them, and any other method is a single point on those. Against seven measured activation energies of eliminations from silanes, halodisilanes and germanes in the gas, r²SCAN+rVV10 with zero-point terms was off by 0.18 eV on average (8%), and missed our mark on the changes between like reactions (0.28 eV off, or about 100% of their mean size). On those molecules ωB97M-V (7%) and CCSD(T) (5%) met our marks. Taking SiF₂, SiCl₂, GeCl₂ or GeBr₂ out of a whole dimer on a perfect (100) terrace needed about twice the energy that their measured desorption temperatures imply (2.1 eV or 93% more, for an assumed prefactor of 10¹⁴ per second), which missed our mark, so a real face probably loses them by another route. These checks, and any counts of repeated searches, are from calculations in our DFT code, another code. The quickest 26 of 28 steps that were searched afresh in both codes had the same sort of outcome, though in one a search found only a part of the path. Their r²SCAN+rVV10 barriers and other energies differed by a mean 0.018 eV (under 2%), and by at most 0.05 eV but for two reaction energies (0.13 and 0.28 eV), whose searches probably found different products. The other 2 weren't compared. RPBE has no dispersion term, so can put a state that dispersion binds, as it does a large adsorbed molecule, far too high. The methods' agreement is therefore also counted without it. A value “on a cluster” is a hybrid's on the slab, corrected to the named method on a cluster that is cut from it, and so isn't independent of that hybrid's."], "members": [{"member": "Br", "note": "Its own record lists a doubt.", "r²SCAN+rVV10": 3.39, "HSE06-D3(BJ)": 3.76, "rev-vdW-DF2": 2.97, "RPBE": 1.76, "ωB97M-V on a cluster": 3.57}, {"member": "I", "note": "Its own record lists a doubt.", "r²SCAN+rVV10": 3.14, "HSE06-D3(BJ)": 3.68, "rev-vdW-DF2": 2.8, "RPBE": 1.4, "ωB97M-V on a cluster": 3.5}], "agreement": {"margin": 0.03, "all methods but RPBE and ωB97M-V on a cluster": {"on_each_member's_sign": {"agree": 2, "disagree": 0}, "on_each_pair's_order": {"agree": 1, "disagree": 0}}, "all methods": {"on_each_member's_sign": {"agree": 2, "disagree": 0}, "on_each_pair's_order": {"agree": 1, "disagree": 0}}, "HSE06-D3(BJ) against r²SCAN+rVV10": {"on_each_member's_sign": {"agree": 2, "disagree": 0}, "on_each_pair's_order": {"agree": 1, "disagree": 0}, "mean_difference": 0.455, "mean_absolute_difference_as_percent_of_the_mean_size": 13.9, "mean_absolute_difference_in_changes_between_members_as_percent_of_their_mean_size": 68.0}, "rev-vdW-DF2 against r²SCAN+rVV10": {"on_each_member's_sign": {"agree": 2, "disagree": 0}, "on_each_pair's_order": {"agree": 1, "disagree": 0}, "mean_difference": -0.38, "mean_absolute_difference_as_percent_of_the_mean_size": 11.6, "mean_absolute_difference_in_changes_between_members_as_percent_of_their_mean_size": 32.0}, "RPBE against r²SCAN+rVV10": {"on_each_member's_sign": {"agree": 2, "disagree": 0}, "on_each_pair's_order": {"agree": 1, "disagree": 0}, "mean_difference": -1.69, "mean_absolute_difference_as_percent_of_the_mean_size": 51.6, "mean_absolute_difference_in_changes_between_members_as_percent_of_their_mean_size": 44.0}, "ωB97M-V on a cluster against r²SCAN+rVV10": {"on_each_member's_sign": {"agree": 2, "disagree": 0}, "on_each_pair's_order": {"agree": 1, "disagree": 0}, "mean_difference": 0.27, "mean_absolute_difference_as_percent_of_the_mean_size": 8.3, "mean_absolute_difference_in_changes_between_members_as_percent_of_their_mean_size": 72.0}}}]}